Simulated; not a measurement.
{"formula": "CaSiO3", "space_group": "P-1", "property": "Bader charges", "method": {"name": "r²SCAN, with Bader's analysis of the density", "program": "our DFT code", "known_error": "In our tests on over 100 crystals, our DFT code's and VASP's mean charges of an element differed by 0.01 e in the median, and by about 0.3 e at most, in perchlorates, where our DFT code's match a calculation with all the electrons."}, "notes": ["Sites are numbered by element in the order of the structure's list, and are given only where an element's atoms differ by 0.05 e or more.", "A Bader charge is not an oxidation state: in a salt it's usually smaller, and in an alloy it also counts how the atoms share the space.", "Our own script averages the atoms' charges, and gives any maximum of the density on a bond between two like atoms of a non-metal or metalloid to those atoms.", "The remaining notes are on the crystal's structure and ground state.", "The gap in r²SCAN is typically 20 to 30% too narrow, by our tests."], "values": {"mean_charges_e": {"Ca": 1.63, "Si": 3.32, "O": -1.65}, "charges_of_unlike_sites_e": {"O1": -1.63, "O2": -1.62, "O3": -1.63, "O4": -1.63, "O5": -1.71, "O6": -1.63, "O7": -1.62, "O8": -1.7, "O9": -1.7}, "mean_basin_volumes_Å3": {"Ca": 12.1, "Si": 2.8, "O": 17.1}}, "structure": {"cell": {"a": 7.075, "b": 7.319, "c": 7.926, "alpha": 103.42, "beta": 95.33, "gamma": 90.06}, "sites": [["Ca", "2i", 0.029, 0.2509, 0.0054], ["Ca", "2i", 0.2601, 0.9235, 0.6994], ["Ca", "2i", 0.2633, 0.4295, 0.7041], ["Si", "2i", 0.2302, 0.5461, 0.3152], ["Si", "2i", 0.2307, 0.112, 0.315], ["Si", "2i", 0.4434, 0.7764, 0.1032], ["O", "2i", 0.0346, 0.5634, 0.1983], ["O", "2i", 0.0357, 0.036, 0.1963], ["O", "2i", 0.2346, 0.1269, 0.5184], ["O", "2i", 0.2358, 0.6326, 0.5199], ["O", "2i", 0.2724, 0.3207, 0.2798], ["O", "2i", 0.2998, 0.7312, 0.9289], ["O", "2i", 0.3299, 0.2265, 0.902], ["O", "2i", 0.4063, 0.6292, 0.2296], ["O", "2i", 0.4074, 0.9877, 0.2276]], "relaxed_in": "r²SCAN", "starting_structure": "a measured one from the Crystallography Open Database"}, "ground_state": {"method": "r²SCAN", "program": "our DFT code", "energy_above_hull_meV_per_atom": 0, "magnetic_order": "none"}, "run_times": {"this_property": ["Our DFT code, r²SCAN single point with Bader charges (30 atoms, 96 k-points): 31 s on 16 vCPUs (AMD EPYC)."]}}